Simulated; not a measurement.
{"material": "amorphous Ti₀.₆Ca₀.₄O₁.₆ on monolayer WSe₂", "family": "amorphous insulators on monolayer channels", "design": {"channel": "WSe2", "host": "Ti", "guest": "Ca", "share": 0.4, "nitrogen": 0}, "what": "one cell of amorphous Ti₀.₆Ca₀.₄O₁.₆", "formula": "Ca16Ti24O64", "method": "Quenched from the melt with the learned potential PET-MAD, which also gave the vibrations, and relaxed with its cell in r²SCAN (our DFT code). The gap with vibrations is from one snapshot, so its difference from the gap at rest is noisy. A gap is at Γ. It passes over one filled level for every 20 anions, and up to as many empty ones that are spread over fewer than ten atoms. The optical permittivity is from r²SCAN in VASP.", "check_against_measurements": {"summary": "This method failed its check, against 20 barriers for holes by photoemission on MoS₂ and WS₂ of one or more layers. A change of insulator was 1.31 eV off (root mean square), where 0.5 was allowed and predicting no change gives 1.28. The values were 1.0 eV off, and the worst, one each of TiO₂ and ZnO, 2.5 eV. Three changes of channel on silica were 0.95 eV off, against 0.57. Six conduction edges by internal photoemission were from 0.4 eV too low to 1.4 eV too high. These figures are from before hydrogen was tethered to the anions in the melt. The channel's gap, which the barrier for electrons subtracts, is unchecked, as are the density, the permittivity and the bonds.", "properties": {}}, "caveats": ["By our own rule, a cell is partly crystallised if its cations' strongest Bragg peak is over half a perfect crystal's. Glassy ones have 0.15 to 0.4 of it, and some lie between.", "The hybrid's gaps of these glasses can miss those of real films by about 2 eV either way. Silica's is 9.9 eV against a measured 8.9 (Afanas'ev and Stesmans, 2000)."], "quench_ps": 13.8, "partly_crystallised": false, "density_g_cm3": 3.282, "optical_permittivity_zz": 3.91, "gap_ev": {"r2scan": 3.755, "hse06": 5.002, "dielectric_dependent_pbe0": 5.83, "dielectric_dependent_pbe0_with_vibrations": 5.429}, "cations": {"Ca": {"anions_around": 6.312, "median_bond_angstrom": 2.394}, "Ti": {"anions_around": 5.125, "median_bond_angstrom": 1.904}}, "largest_force_left_ev_angstrom": 0.024, "structure_from_learned_potential": {"lattice_angstrom": [[11.301, 0.0, 0.0], [0.0, 11.301, 0.0], [0.0, 0.0, 11.301]], "sites_fractional": [["Ca", 0.0796, 0.4004, 0.5033], ["O", 0.2191, 0.6577, 0.8623], ["O", 0.3723, 0.7329, 0.5464], ["Ca", 0.0584, 0.549, 0.785], ["Ti", 0.0195, 0.5613, 0.0775], ["O", 0.1158, 0.4629, 0.9785], ["O", 0.6621, 0.2661, 0.4468], ["Ti", 0.9008, 0.1926, 0.597], ["O", 0.0775, 0.2517, 0.1026], ["O", 0.7781, 0.0792, 0.9776], ["O", 0.2417, 0.5213, 0.4138], ["Ti", 0.2972, 0.0349, 0.0611], ["O", 0.751, 0.6617, 0.224], ["O", 0.0549, 0.9396, 0.8566], ["Ti", 0.7674, 0.8273, 0.5009], ["Ca", 0.9803, 0.9869, 0.3774], ["Ti", 0.2328, 0.9134, 0.4882], ["O", 0.1784, 0.4056, 0.6824], ["Ca", 0.7339, 0.0477, 0.777], ["Ti", 0.7295, 0.9708, 0.0776], ["O", 0.4872, 0.0911, 0.5063], ["Ca", 0.142, 0.0926, 0.7154], ["Ti", 0.7575, 0.4817, 0.2002], ["O", 0.7031, 0.6477, 0.8845], ["O", 0.1527, 0.9871, 0.0951], ["O", 0.3017, 0.1943, 0.0291], ["O", 0.4629, 0.5054, 0.437], ["Ti", 0.048, 0.7282, 0.5633], ["O", 0.6124, 0.4034, 0.8462], ["O", 0.4403, 0.5887, 0.9629], ["O", 0.2219, 0.3015, 0.3275], ["O", 0.8535, 0.1383, 0.4465], ["Ti", 0.9675, 0.894, 0.7306], ["Ca", 0.3403, 0.128, 0.3522], ["O", 0.5988, 0.8458, 0.3992], ["Ti", 0.3247, 0.5857, 0.5463], ["O", 0.8728, 0.3634, 0.5365], ["O", 0.8204, 0.8666, 0.8066], ["Ti", 0.4951, 0.8933, 0.2736], ["Ca", 0.1247, 0.8088, 0.9955], ["O", 0.1258, 0.7977, 0.4234], ["Ca", 0.5417, 0.5951, 0.7803], ["Ti", 0.3184, 0.367, 0.731], ["Ti", 0.0894, 0.3351, 0.2384], ["Ti", 0.1785, 0.2925, 0.9717], ["O", 0.7721, 0.3171, 0.225], ["Ca", 0.1749, 0.6628, 0.2832], ["O", 0.4833, 0.7527, 0.2136], ["O", 0.3331, 0.9338, 0.9289], ["Ti", 0.4249, 0.1211, 0.6514], ["Ti", 0.8291, 0.7321, 0.8975], ["Ca", 0.6654, 0.0672, 0.4099], ["Ti", 0.8091, 0.3106, 0.3804], ["O", 0.3237, 0.9871, 0.6311], ["O", 0.9742, 0.6641, 0.9486], ["O", 0.4807, 0.7997, 0.7687], ["O", 0.0779, 0.4942, 0.2229], ["O", 0.3924, 0.012, 0.1875], ["O", 0.9839, 0.7243, 0.7225], ["O", 0.7776, 0.2354, 0.7155], ["O", 0.9995, 0.7175, 0.1782], ["O", 0.8394, 0.5026, 0.7149], ["O", 0.3679, 0.9133, 0.3929], ["O", 0.6992, 0.9462, 0.5806], ["O", 0.7622, 0.4803, 0.3778], ["O", 0.5928, 0.9078, 0.9769], ["O", 0.9622, 0.5916, 0.5099], ["Ti", 0.8572, 0.7844, 0.2018], ["O", 0.8794, 0.9585, 0.1586], ["O", 0.1268, 0.8812, 0.6324], ["Ti", 0.4839, 0.924, 0.8655], ["Ti", 0.5369, 0.3588, 0.4929], ["O", 0.4461, 0.2972, 0.6107], ["O", 0.9247, 0.0513, 0.6858], ["O", 0.6145, 0.4939, 0.1427], ["O", 0.3116, 0.3956, 0.8964], ["O", 0.7231, 0.6725, 0.5344], ["O", 0.1687, 0.0416, 0.4319], ["O", 0.389, 0.5156, 0.678], ["O", 0.833, 0.8515, 0.3503], ["O", 0.3495, 0.4534, 0.1685], ["O", 0.4524, 0.2989, 0.3552], ["Ca", 0.5969, 0.6437, 0.3618], ["Ti", 0.721, 0.3861, 0.7355], ["O", 0.8771, 0.4949, 0.0869], ["O", 0.1759, 0.6364, 0.6142], ["O", 0.5258, 0.0498, 0.7626], ["O", 0.7832, 0.802, 0.0436], ["Ca", 0.5015, 0.8854, 0.5684], ["O", 0.6462, 0.4476, 0.6015], ["Ca", 0.5973, 0.6861, 0.0598], ["Ca", 0.2757, 0.7909, 0.7333], ["Ti", 0.8157, 0.5277, 0.5481], ["Ca", 0.9854, 0.0828, 0.0124], ["O", 0.9203, 0.8519, 0.5521], ["O", 0.0516, 0.2212, 0.5912], ["O", 0.9787, 0.3047, 0.3421], ["O", 0.2065, 0.653, 0.0902], ["Ca", 0.4906, 0.3946, 0.0202], ["O", 0.3083, 0.1996, 0.7415], ["O", 0.0953, 0.2079, 0.8775], ["Ti", 0.2798, 0.5667, 0.9754], ["Ti", 0.3473, 0.4184, 0.3189], ["O", 0.6299, 0.9875, 0.2112]]}, "structure_after_r2scan": {"lattice_angstrom": [[11.169, 0.15, 0.338], [0.15, 11.194, -0.188], [0.338, -0.188, 11.402]], "sites_fractional": [["Ca", 0.0761, 0.4072, 0.5249], ["O", 0.2247, 0.6539, 0.8422], ["O", 0.3604, 0.7261, 0.549], ["Ca", 0.0544, 0.5536, 0.794], ["Ti", 0.0341, 0.5843, 0.089], ["O", 0.1257, 0.4757, 0.9811], ["O", 0.6713, 0.2509, 0.4438], ["Ti", 0.9053, 0.1779, 0.584], ["O", 0.0786, 0.2824, 0.1168], ["O", 0.7391, 0.1084, 0.9829], ["O", 0.2465, 0.5077, 0.4189], ["Ti", 0.2887, 0.0383, 0.0782], ["O", 0.7563, 0.6572, 0.2385], ["O", 0.0853, 0.9217, 0.8252], ["Ti", 0.7714, 0.8197, 0.4942], ["Ca", 0.0038, 0.9961, 0.3001], ["Ti", 0.2249, 0.9031, 0.4841], ["O", 0.1765, 0.3982, 0.6997], ["Ca", 0.7267, 0.0498, 0.7808], ["Ti", 0.7227, 0.9783, 0.0684], ["O", 0.4916, 0.0771, 0.5099], ["Ca", 0.1257, 0.1072, 0.7354], ["Ti", 0.7711, 0.4728, 0.2016], ["O", 0.705, 0.6632, 0.8745], ["O", 0.1428, 0.9982, 0.1309], ["O", 0.2927, 0.1938, 0.0316], ["O", 0.4664, 0.493, 0.4444], ["Ti", 0.055, 0.7121, 0.5262], ["O", 0.6193, 0.4054, 0.8433], ["O", 0.4445, 0.5919, 0.96], ["O", 0.237, 0.2931, 0.3175], ["O", 0.8747, 0.136, 0.4236], ["Ti", 0.9686, 0.883, 0.726], ["Ca", 0.3403, 0.1201, 0.3654], ["O", 0.5982, 0.8371, 0.3917], ["Ti", 0.3184, 0.5766, 0.5552], ["O", 0.8634, 0.3522, 0.5335], ["O", 0.8359, 0.8967, 0.8421], ["Ti", 0.4933, 0.8841, 0.2752], ["Ca", 0.0978, 0.8398, 0.0086], ["O", 0.1455, 0.7695, 0.4021], ["Ca", 0.5467, 0.5987, 0.7727], ["Ti", 0.3206, 0.3635, 0.738], ["Ti", 0.1096, 0.366, 0.2485], ["Ti", 0.1746, 0.298, 0.9764], ["O", 0.8029, 0.3021, 0.215], ["Ca", 0.2603, 0.6557, 0.2573], ["O", 0.4712, 0.7381, 0.2178], ["O", 0.3222, 0.9355, 0.9432], ["Ti", 0.4175, 0.113, 0.6536], ["Ti", 0.8384, 0.7386, 0.8884], ["Ca", 0.6794, 0.0498, 0.3994], ["Ti", 0.8224, 0.2985, 0.3771], ["O", 0.3056, 0.9882, 0.6263], ["O", 0.9743, 0.6715, 0.9621], ["O", 0.4704, 0.7992, 0.7656], ["O", 0.1034, 0.5263, 0.2268], ["O", 0.3895, 0.0099, 0.1928], ["O", 0.9472, 0.7188, 0.7501], ["O", 0.7816, 0.2243, 0.7083], ["O", 0.9905, 0.7478, 0.1775], ["O", 0.836, 0.4999, 0.703], ["O", 0.3698, 0.9065, 0.3948], ["O", 0.7004, 0.9374, 0.5794], ["O", 0.7539, 0.4677, 0.3756], ["O", 0.5894, 0.9096, 0.9668], ["O", 0.9525, 0.5809, 0.4928], ["Ti", 0.838, 0.7911, 0.2049], ["O", 0.8685, 0.9945, 0.1416], ["O", 0.1203, 0.8475, 0.6115], ["Ti", 0.4754, 0.9223, 0.8681], ["Ti", 0.542, 0.3453, 0.4959], ["O", 0.444, 0.2852, 0.6156], ["O", 0.9282, 0.0383, 0.6713], ["O", 0.6359, 0.4854, 0.1316], ["O", 0.3208, 0.3953, 0.9015], ["O", 0.7092, 0.6678, 0.5304], ["O", 0.1576, 0.0254, 0.4232], ["O", 0.3881, 0.5117, 0.6805], ["O", 0.8338, 0.8803, 0.3497], ["O", 0.3714, 0.4687, 0.1896], ["O", 0.4639, 0.2814, 0.3631], ["Ca", 0.5927, 0.6328, 0.3657], ["Ti", 0.7251, 0.38, 0.7243], ["O", 0.9016, 0.4925, 0.1018], ["O", 0.1528, 0.6113, 0.6092], ["O", 0.5157, 0.0431, 0.7611], ["O", 0.7753, 0.8045, 0.0542], ["Ca", 0.4982, 0.8744, 0.5676], ["O", 0.6408, 0.4412, 0.6019], ["Ca", 0.6023, 0.6801, 0.0556], ["Ca", 0.2592, 0.8146, 0.7434], ["Ti", 0.8064, 0.5237, 0.5404], ["Ca", 0.9078, 0.1864, 0.0566], ["O", 0.9163, 0.8158, 0.5572], ["O", 0.0516, 0.2212, 0.5944], ["O", 0.9923, 0.3367, 0.35], ["O", 0.2035, 0.6743, 0.0745], ["Ca", 0.4978, 0.3984, 0.0159], ["O", 0.3014, 0.1966, 0.7563], ["O", 0.0687, 0.2217, 0.8994], ["Ti", 0.2805, 0.576, 0.9575], ["Ti", 0.3616, 0.4069, 0.3293], ["O", 0.6254, 0.9756, 0.2082]]}, "run_times": ["r²SCAN and HSE06 on the channel in our DFT code, 2 runs (3 to 12 atoms): 24 to 45 s each on 16 vCPUs (AMD EPYC, Intel Xeon).", "melt, quench and vibrations of the glass with PET-MAD, 6 runs (104 atoms): 1,650 to 1,858 s each on 4 vCPUs (AMD EPYC).", "r²SCAN relaxation of the glass in our DFT code, 6 runs (104 atoms): 216 to 1,390 s each on 16 vCPUs (AMD EPYC, Intel Xeon).", "levels of the glass in our DFT code, once with HSE06 and twice with dielectric-dependent PBE0, 6 runs (104 atoms): 281 to 527 s each on 16 vCPUs (AMD EPYC, Intel Xeon).", "melt and quench of the film with PET-MAD, 16 runs (142 atoms): 1,912 to 2,545 s each on 4 vCPUs (AMD EPYC).", "relaxation of the sheet on the film with PET-MAD and D3, 16 runs (178 atoms): 501 to 804 s each on 4 vCPUs (AMD EPYC).", "r²SCAN+rVV10 relaxation of the stack in our DFT code, 16 runs (178 atoms): 92 to 715 s each on 16 vCPUs (AMD EPYC, Intel Xeon)."]}